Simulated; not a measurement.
{"formula": "HfTa4Nb3", "space_group": "P4/mmm", "property": "optical response and colour of a metal", "method": {"name": "r²SCAN", "program": "dft", "known_error": "In our tests on 21 metals, its reflectance near 633 nm missed the measured one by 4 percentage points in the median, but by 19 to 28 in copper, TiN and AuAl₂, and in an earlier test by 38 in VN."}, "notes": ["The spectrum is that of independent particles, without local fields or spin–orbit coupling. The free electrons' damping isn't calculated, but taken as 0.1 eV. The transitions between bands are smeared by 0.1 eV, and their lifetimes, which would smooth peaks and dips, are left out.", "A reflectance is a flat surface's at normal incidence, and the colour is that of its mirror reflection in daylight. They and ε are means over polarisations. The film is free-standing and has that mean ε, and the sunlight is AM1.5G. The sphere is far smaller than the wavelength, and a value for a range is a mean over photon energy. The dip is the lowest clear local minimum from 390 to 750 nm, and its place is only rough.", "The lowest plasmon is taken as the first energy at which ε₁ rises through zero with an ε₂ under 2, or under 5 if that zero is sharp. The strongest peak of energy loss can lie far higher. Over 8 eV ε₁ often grazes zero, so the plasmon can be many eV wide, and another zero could have counted. Its energy hasn't been tested against measurement."], "values": {"unscreened_plasma_energy_of_free_electrons_eV": 7.29, "least_unscreened_plasma_energy_over_polarisations_eV": 6.85, "polarisation_of_plasmon_and_onset": "none, as they are those of the mean ε", "lowest_plasmon_eV": 13.56, "interband_onset_eV": null, "reflectance_percent": {"450 nm": 45, "550 nm": 41, "633 nm": 58, "650 nm": 62}, "permittivity_at_633_nm": {"ε1": -5.7, "ε2": 8.9}, "dip_in_reflectance": {"wavelength_nm": 530, "reflectance_percent": 41}, "interband_ε2": {"0.5 eV": 72, "0.75 eV": 38, "1 eV": 21, "1.25 eV": 16, "1.5 eV": 13, "2 eV": 8.3, "3 eV": 16, "5 eV": 17}, "plasmonic_quality_−ε1/ε2_at_633_nm": 0.64, "colour_CIELAB": {"L*": 72, "a*": 10, "b*": 0, "C*": 10}, "sunlight_absorbed_by_an_opaque_piece_percent": 32, "daylight_through_a_10_nm_film_percent": 39, "width_of_hyperbolic_range_eV": 0.0, "absorption_of_a_small_sphere_in_water_um2_per_um3": {"400 to 700 nm": 18, "700 to 1350 nm": 3.5}, "mean_interband_ε2_from_800_to_2500_nm": 27}, "structure": {"cell": {"a": 4.693, "c": 6.729}, "sites": [["Hf", "1a", 0, 0, 0], ["Ta", "4i", 0, 0.5, 0.2616], ["Nb", "1b", 0, 0, 0.5], ["Nb", "1c", 0.5, 0.5, 0], ["Nb", "1d", 0.5, 0.5, 0.5]], "relaxed_in": "r²SCAN", "starting_structure": "a calculated one from the Alexandria database"}, "ground_state": {"method": "r²SCAN", "program": "dft", "energy_above_hull_meV_per_atom": 61, "magnetic_order": "none"}, "notes_on_the_results": {"notes": ["The free electrons' plasma energy is 7.29 eV (7.5 across c and 6.9 along c). The mean ε₁ first rises through zero at 2.19 eV, but with an ε₂ of 10 that is too damped to count as a plasmon. The lowest zero that is sharp, or has little loss, is the plasmon at 13.56 eV.", "Up to 8 eV, the mean ε₂ of the transitions between bands has local peaks of 17 at 3.2 eV and 20 at 5.2 eV. It is already over 1 at 0.3 eV, the lowest energy that is looked at, so no onset is given. A clear window, in which it stays under 1 just above the plasmon, is looked for only where the plasmon lies under 5 eV.", "Between 0.5 and 5 eV, a small sphere of it in water absorbs with its most prominent peak at 2.04 eV, where its cross-section for each volume is 24 μm² per μm³ and ε is −3.4 + 8.8i. By 5 eV that cross-section has risen further, to 29. The sphere's plasmon needs ε₁ near −3.5 and a small ε₂.", "From 4.81 eV to 4.90 eV, ε₁ is negative for one polarisation and positive for another, and that is the widest of several such stretches. But to count as hyperbolic it has to be larger in size than ε₂ in both, and no such range is 0.05 eV wide. Within that stretch it comes nearest at 4.84 eV, where ε is 2.4 + 17i across c and −0.20 + 16i along c."]}, "run_times": {"this_property": ["r²SCAN single point with independent-particle optics (8 atoms, 392 k-points, 196-point k-mesh for the optics, 147 bands, k·p interpolation between the k-points): 91 s on 4 vCPUs (AMD EPYC)."]}}